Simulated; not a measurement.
{"formula": "Y2PtAuGa4", "space_group": "Amm2", "property": "electric field gradients and quadrupole couplings", "method": {"name": "r²SCAN", "program": "dft", "known_error": "These runs use's own PAW data, which differ from the ground state's."}, "notes": ["The gradients are for atoms at rest. Vzz is the tensor's principal value of largest size. A coupling is the size of eQVzz/h, for the isotope's tabulated quadrupole moment Q (Stone, IAEA, INDC(NDS)-0833, 2021). A site's number counts its element's sites in the structure's order.", "Spin–orbit coupling is left out, which can move the gradients at and beside Pt and Au. In our tests it moved some heavy elements' by next to nothing, and Bi's in Bi₂Se₃ by over half.", "At Y1, Y2, Pt, Ga1 and Ga2, a coarser mesh of k-points may change the gradient by up to a quarter, or by 0.04 × 10²¹ V/m² where it is small.", "We haven't compared a gradient at Pt with measurement, so the known error doesn't cover it."], "caution": "Some of these results are doubtful; see the notes after them.", "structure": {"cell": {"a": 6.606, "b": 4.422, "c": 10.179}, "sites": [["Y", "2a", 0, 0, 0], ["Y", "2b", 0.5, 0, 0.1761], ["Pt", "2a", 0, 0, 0.2894], ["Au", "2b", 0.5, 0, 0.8848], ["Ga", "4c", 0.1941, 0, 0.7125], ["Ga", "4c", 0.2984, 0, 0.4615]], "relaxed_in": "r²SCAN", "starting_structure": "a calculated one from the Open Quantum Materials Database"}, "values": {"sites": {"Y1": {"Vzz_1e21_V_per_m2": 5.27, "asymmetry": 0.84}, "Y2": {"Vzz_1e21_V_per_m2": -2.24, "asymmetry": 0.83}, "Pt": {"Vzz_1e21_V_per_m2": 11.0, "asymmetry": 0.26}, "Au": {"Vzz_1e21_V_per_m2": 8.93, "asymmetry": 0.42, "Vzz_axis": "along a", "isotope": "197Au", "quadrupole_coupling_size_MHz": 118, "highest_NQR_line_MHz": 60.8}, "Ga1": {"Vzz_1e21_V_per_m2": 4.51, "asymmetry": 0.34, "isotope": "69Ga", "quadrupole_coupling_size_MHz": 18.6, "highest_NQR_line_MHz": 9.5}, "Ga2": {"Vzz_1e21_V_per_m2": 1.72, "asymmetry": 0.98, "isotope": "69Ga", "quadrupole_coupling_size_MHz": 7.11, "highest_NQR_line_MHz": 4.09}}}, "ground_state": {"method": "r²SCAN", "program": "dft", "energy_above_hull_meV_per_atom": 0, "magnetic_order": "none"}, "notes_on_the_results": {"notes": ["By Löwdin's projections in the DFT code, Au's d orbitals hold 9.49 electrons, and dxy + dx²−y² − (dxz + dyz)/2 − dz² is +0.01, with z along the axis of Vzz. These counts move charge from anions to cations, so they compare only between sites with like neighbours, and to about 0.03 electron. A positive imbalance makes Vzz more positive, but uneven p orbitals, which aren't counted, often outweigh it.", "The gradient at Pt is what is left of large parts that cancel.", "The gradient at Au is less sure than the known error says. Those of linear gold(I) were 11 to 38% too small, and those of square-planar gold(III) up to 1.9 mm/s off, most of all where the measured one is near zero.", "Where the asymmetry is near 1, Vzz's sign and axis say little."]}, "run_times": {"this_property": ["r²SCAN single point with electric field gradients (8 atoms, 2,560 k-points): 3.1 min on 4 vCPUs (Intel Xeon).", "r²SCAN single point with electric field gradients on a coarser k-mesh as a check (8 atoms, 1,350 k-points): 2.1 min on 4 vCPUs (Intel Xeon).", "r²SCAN single point (8 atoms, 600 k-points): 48 s on 4 vCPUs (AMD EPYC).", "Together these used 24 vCPU-minutes."]}}